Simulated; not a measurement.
{"material": "amorphous In₅₁Ge₂₉W₂₀ oxide", "nominal_atomic_percent": {"Ge": 9.85, "In": 17.32, "O": 66.04, "W": 6.79}, "how_its_cells_were_made": "The learned potential PET-MAD-S 1.6 cooled 6 melts of about 102 atoms (starting temperature 3300 to 3700 K) at 74 to 82 K/ps, with its pressure corrected to DFT's, to 45% of their starting temperature, and then to 300 K in a few ps. VASP, in r²SCAN+rVV10 without spin, then relaxed each glass's atoms and volume at 0 K. Springs kept the hot anions from pairing. So fast a quench leaves more disorder than a real glass has, and the composition may really crystallise or unmix.", "cell": "Number 3 of 6. One cell's values scatter about the glass's.", "atoms_in_the_cell": {"Ge": 10, "In": 18, "O": 68, "W": 7}, "structure": {"method": "A learned potential's quench, last relaxed in r²SCAN+rVV10 by our DFT code.", "cubic_cell_side_angstrom": 11.292, "positions_angstrom": {"Ge": [[9.49, 5.42, 9.7], [5.86, 1.31, 1.19], [11.05, 2.51, 5.35], [11.1, 11.13, 2.37], [2.91, 7.0, 10.21], [0.09, 3.84, 7.83], [4.09, 2.92, 3.22], [5.96, 6.86, 10.89], [3.89, 0.37, 6.88], [9.27, 3.94, 3.67]], "In": [[4.16, 4.18, 0.37], [2.1, 0.63, 4.07], [1.64, 4.67, 3.43], [9.81, 10.57, 5.12], [7.43, 3.98, 1.09], [5.58, 1.28, 9.37], [10.4, 6.16, 1.66], [2.65, 0.76, 0.83], [9.63, 8.8, 7.99], [6.61, 4.14, 8.9], [9.17, 1.56, 8.13], [3.33, 3.36, 6.19], [7.12, 6.86, 7.57], [7.9, 8.64, 1.85], [6.59, 4.73, 4.91], [1.28, 8.05, 4.23], [6.93, 10.32, 6.72], [7.78, 1.22, 3.56]], "O": [[1.55, 7.58, 2.14], [11.13, 10.41, 0.79], [5.98, 6.22, 9.24], [8.47, 6.82, 2.73], [2.61, 7.12, 8.5], [3.77, 0.23, 5.2], [1.95, 6.03, 4.96], [9.31, 2.36, 4.5], [2.31, 9.99, 1.32], [3.63, 1.28, 2.64], [2.66, 5.43, 10.85], [8.02, 4.82, 10.47], [6.7, 4.92, 6.96], [1.55, 8.08, 10.67], [1.91, 0.12, 10.24], [10.49, 8.12, 1.14], [11.0, 2.76, 0.06], [8.79, 5.26, 4.76], [6.97, 10.97, 9.81], [7.64, 7.26, 5.52], [0.41, 5.63, 7.34], [11.13, 3.85, 4.14], [9.28, 9.3, 10.03], [3.42, 5.28, 6.91], [7.74, 11.23, 5.13], [9.53, 0.84, 10.1], [7.44, 3.51, 3.3], [5.01, 3.28, 4.73], [8.24, 10.54, 1.1], [0.17, 1.21, 8.28], [3.47, 4.42, 2.46], [9.88, 3.95, 8.83], [5.12, 3.26, 10.0], [5.33, 2.95, 1.77], [0.22, 9.59, 8.63], [9.4, 4.33, 1.93], [9.25, 10.89, 7.23], [5.29, 6.33, 4.44], [1.15, 3.87, 9.26], [2.38, 2.88, 0.28], [5.5, 8.96, 5.77], [2.45, 10.81, 7.49], [10.09, 2.93, 6.78], [7.32, 1.97, 0.42], [4.37, 7.68, 10.87], [7.53, 8.79, 7.88], [7.21, 2.2, 8.34], [3.87, 1.97, 7.6], [4.69, 0.73, 0.0], [0.57, 10.02, 3.64], [9.63, 0.2, 3.16], [6.23, 0.4, 2.59], [5.84, 5.45, 0.7], [10.83, 5.6, 10.83], [9.13, 6.68, 8.55], [6.03, 8.68, 2.9], [1.0, 1.11, 2.3], [2.5, 2.85, 4.31], [5.28, 11.09, 7.77], [7.22, 7.92, 0.05], [0.8, 4.86, 1.53], [1.17, 3.21, 6.51], [10.86, 6.75, 3.86], [10.06, 8.43, 5.85], [1.69, 8.11, 6.3], [0.28, 0.85, 5.23], [3.37, 8.48, 3.96], [8.92, 8.99, 3.72]], "W": [[0.99, 8.79, 0.95], [5.07, 8.11, 4.27], [1.13, 11.1, 8.7], [8.52, 10.76, 10.64], [1.99, 6.41, 6.86], [0.91, 3.93, 11.14], [9.13, 7.31, 4.49]]}}, "density": {"method": "The volume that VASP's r²SCAN+rVV10 gave after the learned potential's quench.", "known_error": "It was 4% from the measured density (root mean square) in 45 oxide glasses and dense films.", "g_per_cm3": 5.96}, "thermal_conductivity": {"method": "Calculated by the harmonic theory of Allen and Feldman, in r²SCAN+rVV10 without spin, by our plane-wave PAW DFT code. That relaxed the cell's atoms again at its volume, to 0.003 eV/Å, and found its force constants by perturbation theory, at 500 eV and Γ. They were interpolated to 4×4×4 wavevectors, with the long-ranged forces of the Born charges. A mode's diffusivity sums its couplings to the others by the heat flux, and we gave that sum's delta function a Gaussian's standard deviation of 1 meV, which is four spacings of the lower half of the modes. The modes have Bose–Einstein statistics, and the structure is frozen at every temperature. Anharmonicity, the long free paths of sound waves, any electrons' heat and a film's interfaces are left out.", "known_error": "It usually reads low, and it failed its check on films. For about 55 bulk oxide glasses at room temperature, it gave a median 0.8 of the measured value, and 0.65 to 1.1 for eight in ten. About a quarter of those were measured as diffusivities, which we multiplied by our own heat capacities. For 19 oxide and nitride films the median was 0.8 too, but that range was 0.5 to 1.6, and it predicted the changes between one laboratory's films no better than assuming none. In–Zn and In–Ga–Zn oxides read 0.45 to 0.75, and no oxide of Hf or Zr could be checked. Other temperatures are nearly unchecked, and the cold values can be much lower still, as Si₃N₄'s was at 100 K.", "at_300_k_w_per_m_k": 0.554, "along_x_y_and_z_at_300_k_w_per_m_k": [0.576, 0.484, 0.602], "by_temperature_w_per_m_k": {"100 K": 0.332, "150 K": 0.421, "200 K": 0.482, "250 K": 0.524, "300 K": 0.554, "400 K": 0.592, "500 K": 0.614, "600 K": 0.627}}, "dielectric_response": {"method": "Perturbation theory in r²SCAN+rVV10 by our DFT code, on a shifted 2×2×2 mesh, with the ions' part from the harmonic modes at Γ. One soft mode can dominate that part in a cell.", "known_error": "These weren't themselves checked against measurements. In 356 oxide cells both constants were a median 2% above those of a method in VASP, whose static constant erred by about 25% against measured oxides. That one was 1.6 to 1.8 times too high for five of nine films with much La or Zr, and only 0.4 to 0.6 of the four highest measured constants, those of Nb₂O₅, SrTa₂O₆, LaLuO₃ and a bismuth borate.", "electronic_dielectric_constant": 3.71, "static_dielectric_constant": 11.6, "mean_born_charges_e": {"Ge": 3.52, "In": 3.4, "O": -1.92, "W": 4.92}}, "run_times": ["r²SCAN+rVV10 relaxation, perturbation theory with a field and Allen–Feldman sums in our DFT code (103 atoms): 644 s on 16 vCPUs (AMD EPYC)."]}